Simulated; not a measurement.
{"property": "formation energy and charge levels of a defect in a 2D semiconductor or insulator", "host": "monolayer GaS (GaSe type)", "formula": "GaS", "defect": "an adatom of Na", "symbol": "Na_ad", "series": ["Adatoms on monolayer GaS, with what is put in changing", "Monolayers with Na as an adatom, with the host changing"], "method": "Plane-wave PAW DFT in our DFT code, on a free-standing monolayer that repeats only in its plane, with no symmetry and no vibrations. r²SCAN+rVV10 made 94 rough relaxations in a cell of 48 sites at one k-point, from different sites, remade bonds, random moves and net spins, and from the lowest neutral shapes among 120 relaxations in a learned potential. The search had no starts from the learned potential PET-MAD. In 3,051 other cases its starts gave a neutral form over 0.1 eV (4% of a typical gap) below the other first starts' in 1.0%, and such a form of another defect in 2.4%. That test covered only neutral states. r²SCAN+rVV10 relaxed the lowest few at each charge in the main cell of 144 sites at Γ, and HSE06, which has no dispersion here, relaxed the lowest few of those, and each charge's shape at the next. r²SCAN+rVV10 also tried HSE06's lowest. rev-vdW-DF2 relaxed only r²SCAN+rVV10's lowest, or failing that HSE06's. Each of these three functionals has its own lattice, which is held. Forces were brought under 0.025 eV/Å. The charges from −2 to +2 were tried. The screened hybrid is a single point on HSE06's structure. It is r²SCAN with a share of exact exchange that follows the sheet's calculated screening, from 15% at short range to 100% at long range. Spin–orbit coupling is only in the values that name it, which are single points with any moment along the normal. Each listed charge's lowest state in the main cell was tested by our DFT code's search for lower electronic states. A charged cell is corrected to a lone defect by our own form of the dielectric-slab correction (after Komsa and others, Phys. Rev. X 4, 031044), with r²SCAN+rVV10's static polarisabilities and the far atoms' potentials.", "lab_check_and_known_error": "This kind missed its lab check for levels, sites and ionisation energies, and passed it for the type of doping. The levels were measured by tunnelling in Mo and W dichalcogenides on substrates, while these sheets are free, and are themselves uncertain by 0.1 to 0.35 eV. With spin–orbit shifts added, HSE06's one-electron levels missed 21 measured depths by 0.30 eV on average (14% of the gap, against a mark of 10%), mostly by being shallower, and ordered 87% of clearly different pairs rightly. Its charge transition levels missed 12 by 0.29 eV (15%), the screened hybrid's by 0.27 (14%), and both ordered only 55% rightly. HSE06 had the measured type of doping in 24 of 26 cases, and the site, shape or spin in 10 of 14, some of them measured on thicker crystals, and two hosts' ionisation energies missed by 3% on average. Before doubtful measurements were set aside those were 25 of 29, 10 of 15 and, for three hosts, 6%. No formation energy was checked against a measurement. In r²SCAN+rVV10, and mostly in Mo and W dichalcogenides, a cell about twice as large moved formation energies and levels by 0.02 eV on average (under 1% of the mean energy or gap), though a shallow carrier's can move by 0.2. In that functional VASP repeated 49 formation energies to 0.02 eV on average (0.7% of their mean size), and 99 levels to under 0.01 eV (0.3% of the gap). In 59 cases from across this kind, a search with three times the starts found an HSE06 state that was over 0.1 eV lower (4% of a typical gap) at 10 of 195 charges, by up to 0.85 eV, though at none in a Mo or W dichalcogenide.", "definitions": "A defect counts as named while its guests stay near their sites and no other atom leaves its own by most of a bond. Other defects of the same atoms, such as swaps, weren't searched in full. Charge transition levels are thermodynamic, between the lowest shapes and spins found at each charge, and include the weakly screened energy of charging a sheet in vacuum. Of the band gaps, only the screened hybrid's and G₀W₀'s have that energy too, so a level just beyond another method's edge (a negative depth) can be inside a free sheet's gap. The screened hybrid's depths can be a few tenths of an eV too large, as its gap is mostly wider than G₀W₀'s and lacks spin–orbit coupling. A substrate or a dielectric would narrow the gap, and make donors and acceptors shallower. A carrier spreads over the cell if its mean weight on the outer half of the atoms is over 60% of that on all. A charge that is only such a carrier isn't counted, and a method that doesn't hold a charge has no value for its levels. A defect that is positive at mid-gap acts as a donor, and one that is negative as an acceptor, while a neutral one may still be a deep trap. There two charges are given where a level lies within 0.1 eV, and a neutral defect's spread carrier counts as given up. The screening length is 2π times the in-plane polarisability. One-electron levels are Kohn–Sham eigenvalues above that method's valence band, aligned by the far atoms with no charge correction. They're among the ten bands on either side of the last filled one, less those that spread over the cell. Without spin or spin–orbit coupling each holds two electrons. HSE06's solid reservoirs have r²SCAN+rVV10's cells, which are scaled to its own minimum unless they hold layers, chains or molecules. In a limit that is rich in one of the host's elements, the monolayer sets the other's, and no further compound is considered. A method in which the monolayer is unstable against its elements has no such limits. Heights count from the bent sheet, and nearest atoms are in Å from the defect's middle, with z along the normal. Moments are Hirshfeld's. A small v is a vacancy.", "notes": ["Na_ad(0) is counted, in r²SCAN+rVV10 and the runs that start from it, with another shape. There: One Na lies 1.89 Å beyond the sheet's outer plane of atoms, in a hollow, with 3 S at 2.79 and 2.81 (×2) Å.", "Na_ad(-1) is counted, in r²SCAN+rVV10 and the runs that start from it, with another shape. There: One Ga lies 0.52 Å inwards and 1.13 Å sideways from a site of Ga, with 3 Ga at 2.39, 2.77 and 2.80 Å and 2 S at 2.46 Å. From it, that site's other neighbours are 1 S at 3.73 Å. One Na lies 1.65 Å beyond the sheet's outer plane of atoms, in line with a site of Ga along the normal, with 3 S at 2.64 and 2.73 (×2) Å.", "At the charge +2, r²SCAN+rVV10 didn't hold a further hole at the defect.", "In r²SCAN+rVV10 the level to the charge -2 lies well inside the conduction band, and isn't listed."], "host_values": {"lattice_constants_Å": {"HSE06": [3.598], "r²SCAN+rVV10": [3.577], "rev-vdW-DF2": [3.61]}, "bonds_in_HSE06_Å": {"Ga–S": [2.33], "Ga–Ga": [2.46]}, "band_gap_eV": {"HSE06": 3.24, "screened hybrid": 4.29, "r²SCAN+rVV10": 2.81, "rev-vdW-DF2": 2.43, "r²SCAN+rVV10 with spin–orbit coupling": 2.8, "G₀W₀ from r²SCAN, on HSE06's structure": 4.25}, "valence_band_from_the_vacuum_eV": {"HSE06": -6.78, "screened hybrid": -7.34, "r²SCAN+rVV10": -6.49, "rev-vdW-DF2": -6.45, "r²SCAN+rVV10 with spin–orbit coupling": -6.49}, "static_screening_length_in_r²SCAN+rVV10_Å": 32.8, "carriers_trapped_by_the_perfect_sheet": {"about": "In the same cells and methods, the sheet with no defect was searched for a pair of holes or of electrons that traps itself, from joined atoms and broken bonds, and in HSE06 for a single carrier, from a few distortions. A positive depth means that they are lower trapped than in the band, and a negative one that the state is metastable. No barrier to trapping was calculated, and none of this was checked against a measurement.", "states": [{"carriers": "two electrons", "structure_in_HSE06": "Of the host's atoms, these have drawn together: Ga–Ga from 4.36 to 2.71 Å. Of the host's atoms, these have drawn apart: Ga–S from 2.33 to 3.26 Å and Ga–S from 2.33 to 3.27 Å.", "transition": "(0/-2)", "below_the_conduction_band_eV": {"HSE06": -0.64, "screened hybrid": -0.13, "r²SCAN+rVV10": -0.77}}, {"carriers": "a hole", "structure_in_HSE06": "No bond is made or broken. The largest moment is 0.12 μB, on Ga.", "transition": "(+1/0)", "above_the_valence_band_eV": {"HSE06": -0.27, "screened hybrid": 0.25}}, {"carriers": "two holes", "structure_in_HSE06": "Of the host's atoms, these have drawn apart: Ga–Ga from 2.46 to 4.32 Å.", "transition": "(+2/0)", "above_the_valence_band_eV": {"HSE06": -0.43, "screened hybrid": 0.01, "r²SCAN+rVV10": -0.83}}]}, "formation_energy_eV_per_formula_unit": {"HSE06": -1.55, "r²SCAN+rVV10": -1.46, "rev-vdW-DF2": -1.28}}, "formation_energy_when_neutral_eV": {"caution": "Some of these results are doubtful; see the notes after them.", "from bcc Na": {"HSE06": 0.4, "r²SCAN+rVV10": 0.21, "rev-vdW-DF2": 0.07}, "notes_on_the_results": {"caution": ["In r²SCAN+rVV10 and rev-vdW-DF2 a carrier spreads over the cell, unlike in HSE06. At the charge 0, r²SCAN+rVV10 has another shape or spin than HSE06, and rev-vdW-DF2 starts from that."]}}, "energy_released_as_the_free_neutral_atom_joins_the_sheet_eV": {"HSE06": 0.65, "r²SCAN+rVV10": 0.92, "rev-vdW-DF2": 0.94}, "charge_with_the_Fermi_level_at_mid_gap": {"HSE06": "+1", "screened hybrid": "+1", "r²SCAN+rVV10": "+1", "rev-vdW-DF2": "+1"}, "charges_stable_within_the_gap": {"HSE06": [1, 0, -1], "screened hybrid": [1, 0, -1]}, "charge_transition_levels": [{"transition": "(+1/0)", "caution": "Some of these results are doubtful; see the notes after them.", "from_the_vacuum_eV": {"HSE06": -4.04, "screened hybrid": -4.06, "r²SCAN+rVV10": -4.11, "rev-vdW-DF2": -4.45, "r²SCAN+rVV10 with spin–orbit coupling": -4.11}, "above_the_valence_band_eV": {"HSE06": 2.74, "screened hybrid": 3.28, "r²SCAN+rVV10": 2.38, "rev-vdW-DF2": 2.0, "r²SCAN+rVV10 with spin–orbit coupling": 2.38}, "below_the_conduction_band_eV": {"HSE06": 0.5, "screened hybrid": 1.02, "r²SCAN+rVV10": 0.42, "rev-vdW-DF2": 0.43, "r²SCAN+rVV10 with spin–orbit coupling": 0.42}, "notes_on_the_results": {"caution": ["In r²SCAN+rVV10, rev-vdW-DF2 and r²SCAN+rVV10 with spin–orbit coupling a carrier spreads over the cell, unlike in HSE06. At the charge 0, r²SCAN+rVV10 has another shape or spin than HSE06, and rev-vdW-DF2 starts from that."]}}, {"transition": "(0/-1)", "caution": "Some of these results are doubtful; see the notes after them.", "from_the_vacuum_eV": {"HSE06": -3.95, "screened hybrid": -3.98, "r²SCAN+rVV10": -3.91, "rev-vdW-DF2": -4.08, "r²SCAN+rVV10 with spin–orbit coupling": -3.91}, "above_the_valence_band_eV": {"HSE06": 2.82, "screened hybrid": 3.36, "r²SCAN+rVV10": 2.58, "rev-vdW-DF2": 2.37, "r²SCAN+rVV10 with spin–orbit coupling": 2.58}, "below_the_conduction_band_eV": {"HSE06": 0.41, "screened hybrid": 0.94, "r²SCAN+rVV10": 0.22, "rev-vdW-DF2": 0.06, "r²SCAN+rVV10 with spin–orbit coupling": 0.22}, "notes_on_the_results": {"caution": ["In r²SCAN+rVV10, rev-vdW-DF2 and r²SCAN+rVV10 with spin–orbit coupling a carrier spreads over the cell, unlike in HSE06. At the charge 0, r²SCAN+rVV10 has another shape or spin than HSE06, and rev-vdW-DF2 starts from that. At the charge -1, r²SCAN+rVV10 has another shape or spin than HSE06, and rev-vdW-DF2 starts from that."]}}], "agreement_of_the_methods": "HSE06, r²SCAN+rVV10 and rev-vdW-DF2 agree on the sign of the formation energy from the elements, and span 0.33 eV, or 82% of the largest. HSE06, screened hybrid, r²SCAN+rVV10 and rev-vdW-DF2 agree on its charge at mid-gap. From the vacuum, the 4 functionals' (+1/0) levels span 0.41 eV, or 13% of HSE06's gap. From the vacuum, the 4 functionals' (0/-1) levels span 0.17 eV, or 5% of HSE06's gap.", "states": [{"charge": 1, "method": "HSE06", "net_spin_μB": 0, "structure": "One Na lies 1.99 Å beyond the sheet's outer plane of atoms, in a hollow, with 3 S at 2.88 Å.", "Bader_charges_e": ["Na +0.91"], "one_electron_levels_in_the_gap_eV": {"HSE06": [], "r²SCAN+rVV10 with spin–orbit coupling": []}, "charge_correction_eV": 0.96, "nearest_atoms": ["Na 0.00 0.00 4.24", "S 0.00 -2.05 2.23", "S 1.78 1.03 2.23", "S -1.78 1.03 2.23", "Ga -1.83 -1.06 1.14", "Ga 1.83 -1.06 1.14", "Ga 0.00 2.12 1.14"], "next_states_found": [{"higher_by_eV": {"HSE06": 0.03}, "net_spin_μB": 0, "structure": "One Na lies 2.04 Å beyond the sheet's outer plane of atoms, in line with a site of Ga along the normal, with 3 S at 2.90 Å and 1 Ga at 3.23 Å."}]}, {"charge": 0, "method": "HSE06", "net_spin_μB": 1, "structure": "One Na lies 1.87 Å beyond the sheet's outer plane of atoms, in a hollow, with 3 S at 2.74 and 2.84 (×2) Å. Of the host's atoms, these have drawn apart: Ga–S from 2.33 to 2.82 Å.", "largest_moments_μB": ["Ga 0.21", "Ga 0.09", "Ga 0.07", "Ga 0.07", "S 0.06"], "Bader_charges_e": ["Na +0.89"], "one_electron_levels_in_the_gap_eV": {"HSE06": ["2.42: up, filled, 64% on Ga, 35% on S"], "r²SCAN+rVV10 with spin–orbit coupling": []}, "nearest_atoms": ["Na 0.00 0.00 4.11", "S -1.74 1.00 2.24", "S 1.86 0.99 2.20", "S 0.08 -2.11 2.20", "Ga 0.00 2.03 1.14", "Ga -1.76 -1.02 1.14"], "next_states_found": [{"higher_by_eV": {"HSE06": 0.0}, "net_spin_μB": 1, "structure": "One Na lies 1.92 Å beyond the sheet's outer plane of atoms, in line with a site of Ga along the normal, with 3 S at 2.73 and 2.85 (×2) Å and 1 Ga at 3.27 Å."}, {"higher_by_eV": {"HSE06": 0.02}, "net_spin_μB": 1, "structure": "One Na lies 1.90 Å beyond the sheet's outer plane of atoms, in a hollow, with 3 S at 2.75, 2.80 and 2.85 Å."}]}, {"charge": -1, "method": "HSE06", "net_spin_μB": 0, "structure": "One Ga lies 0.99 Å sideways from a site of Ga, with 2 S at 2.31 and 2.40 Å and 2 Ga at 2.49 and 2.51 Å. From it, that site's other neighbours are 1 S at 3.29 Å. One Na lies 1.92 Å beyond the sheet's outer plane of atoms, in a hollow, with 3 S at 2.67 (×2) and 2.84 Å and 1 Ga at 3.38 Å. Of the host's atoms, these have drawn apart: Ga–S from 2.33 to 3.30 Å. The sheet bends by 0.2 Å across the cell.", "Bader_charges_e": ["Ga +0.68", "Na +0.88"], "one_electron_levels_in_the_gap_eV": {"HSE06": ["0.07: filled, 64% on S, 36% on Ga", "0.17: filled, 63% on S, 37% on Ga", "1.51: filled, 60% on Ga, 39% on S"], "r²SCAN+rVV10 with spin–orbit coupling": ["0.03 (×2): filled", "0.07 (×2): filled", "1.74 (×2): filled"]}, "charge_correction_eV": 0.63, "nearest_atoms": ["Ga -0.65 -1.33 1.36", "Na 0.65 1.33 4.34", "Ga -0.98 -0.51 -0.97", "S 0.88 -1.00 3.06", "S -2.81 -1.62 2.37", "S -1.09 1.77 2.37", "Ga 0.41 -3.59 1.06", "S 2.57 1.80 2.30", "Ga 2.42 -0.42 1.51", "Ga -2.91 -3.67 1.28", "Ga 0.64 2.74 1.27", "Ga -4.56 -0.48 1.32"], "next_states_found": [{"higher_by_eV": {"HSE06": 0.02}, "net_spin_μB": 0, "structure": "One Ga lies 0.54 Å inwards and 1.14 Å sideways from a site of Ga, with 3 Ga at 2.41 and 2.80 (×2) Å, 2 S at 2.49 Å and 1 Na at 3.44 Å. From it, that site's other neighbours are 1 S at 3.82 Å. One Na lies 1.61 Å beyond the sheet's outer plane of atoms, in line with a site of Ga along the normal, with 3 S at 2.64 and 2.73 (×2) Å and 1 Ga at 3.44 Å."}]}], "lowest_neutral_shapes_of_the_search": [{"method": "r²SCAN+rVV10, roughly, in the small cell", "above_the_lowest_eV": 0.0, "net_spin_μB": 1, "structure": "One Na lies 1.82 Å beyond the sheet's outer plane of atoms, in a hollow, with 3 S at 2.73 and 2.80 (×2) Å."}, {"method": "r²SCAN+rVV10, roughly, in the small cell", "above_the_lowest_eV": 0.03, "net_spin_μB": 1, "structure": "One Na lies 1.89 Å beyond the sheet's outer plane of atoms, in line with a site of Ga along the normal, with 3 S at 2.71 and 2.82 (×2) Å and 1 Ga at 3.26 Å."}, {"method": "r²SCAN+rVV10, roughly, in the small cell", "above_the_lowest_eV": 0.05, "net_spin_μB": 1, "structure": "One Na lies 1.88 Å beyond the sheet's outer plane of atoms, in a hollow, with 3 S at 2.76 and 2.78 (×2) Å."}, {"method": "r²SCAN+rVV10, roughly, in the small cell", "above_the_lowest_eV": 0.14, "net_spin_μB": 1, "structure": "One Na lies 1.94 Å beyond the sheet's outer plane of atoms, in line with a site of Ga along the normal, with 3 S at 2.80 (×2) and 2.82 Å and 1 Ga at 3.13 Å."}], "run_times": ["r²SCAN+rVV10 single point in our DFT code (48 atoms): 14 s on 4 vCPUs (AMD EPYC).", "r²SCAN+rVV10 rough relaxations of the search, up to eight in turn, in our DFT code, 21 runs (49 atoms): 74 to 8,181 s each on 4 vCPUs (AMD EPYC 9755).", "relaxations with a learned potential, and not DFT (49 atoms): 2 s on one shared H100.", "r²SCAN+rVV10 single point in our DFT code, 5 runs (144 to 145 atoms): 38 to 192 s each on 16 vCPUs (AMD EPYC, AMD EPYC 9755).", "r²SCAN+rVV10 relaxation in our DFT code, 12 runs (145 atoms): 111 to 2,399 s each on 16 vCPUs (AMD EPYC 9755, Intel Xeon 6975P-C, Intel Xeon Platinum 8488C).", "HSE06 single point in our DFT code (144 atoms): 14 s on one H200.", "HSE06 relaxation in our DFT code, 11 runs (145 atoms): 13 to 41 s each on one H100.", "HSE06 search for a lower electronic state in our DFT code, 6 runs (145 atoms): 32 to 44 s each on one H100.", "r²SCAN+rVV10 search for a lower electronic state in our DFT code, 6 runs (145 atoms): 240 to 422 s each on 16 vCPUs (AMD EPYC 9755, Intel Xeon 6975P-C).", "screened hybrid single point in our DFT code (144 atoms): 35 s on one H200.", "screened hybrid single point with a search for a lower electronic state in our DFT code, 3 runs (145 atoms): 44 to 106 s each on one H100.", "rev-vdW-DF2 single point in our DFT code (144 atoms): 43 s on 16 vCPUs (AMD EPYC).", "rev-vdW-DF2 relaxation with a search for a lower electronic state in our DFT code, 3 runs (145 atoms): 83 to 310 s each on 16 vCPUs (AMD EPYC 9755).", "r²SCAN+rVV10 spin–orbit single point in our DFT code (144 atoms): 12 s on one H200.", "r²SCAN+rVV10 spin–orbit single point with a search for a lower electronic state in our DFT code, 3 runs (145 atoms): 15 to 37 s each on one H100."]}